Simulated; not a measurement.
{"formula": "GeNb4Se8", "space_group": "P6_3/mmc", "property": "relaxed structure and formation energy", "method": {"name": "r²SCAN", "program": "dft", "known_error": "On compounds other than oxides and halides in our tests, it missed measured formation enthalpies by 0.06 eV per atom and volumes by 1.6% on average. Its competing phases and elements may have used any of our builds. Put on one zero, their energies agreed within 0.13 meV per atom in nine of ten, but about one magnetic run in fifty ended in another state."}, "notes": ["A learned potential took the relaxation's first steps, and DFT finished it. No distortion of lower symmetry was looked for, except any that an order of spins or orbitals brings, so the crystal may be unstable against one.", "The hull is built from a list of measured and predicted phases of these elements, in the same method. Most of those were relaxed by a learned potential and then loosely by DFT, which in a few left the potential's cell as it was.", "In our tests the cohesive energies of 22 transition metals missed by 0.4 eV per atom on average, and a compound carries its elements' errors in proportion.", "The states at the Fermi level are averaged over about 0.1 eV.", "A label such as Nb1 counts that element's sites, in the structure's order.", "The formation energy is relative to diamond Ge, bcc Nb and trigonal Se."], "structure": {"cell": {"a": 6.989, "c": 14.051}, "sites": [["Ge", "2a", 0, 0, 0], ["Nb", "2b", 0, 0, 0.25], ["Nb", "6h", 0.4907, 0.9814, 0.25], ["Se", "4f", "1/3", "2/3", 0.1269], ["Se", "12k", 0.1686, 0.3372, 0.6335]], "relaxed_in": "r²SCAN", "before_relaxation": {"source": "a guess, made by putting other elements into another crystal's structure, and relaxing or resizing it with learned potentials", "space_group": "P6_3/mmc", "cell": {"a": 6.986, "c": 14.083}, "sites": [["Ge", "2a", 0, 0, 0], ["Nb", "2b", 0, 0, 0.25], ["Nb", "6h", 0.4908, 0.9816, 0.25], ["Se", "4f", "1/3", "2/3", 0.1265], ["Se", "12k", 0.1682, 0.3364, 0.6339]]}}, "values": {"formation_energy_eV_per_atom": -0.914, "energy_above_hull_meV_per_atom": 15, "cohesive_energy_eV_per_atom": 4.75, "band_gap_eV": 0.0, "states_at_fermi_level_per_eV_per_atom": 0.35, "unenhanced_sommerfeld_coefficient_mJ_per_K2_per_mol_of_atoms": 0.84, "density_g_per_cm3": 6.01, "volume_Å3_per_atom": 22.86, "magnetic_order": "none", "dimensions_of_bonding": 3, "is_polar": false, "nearest_neighbours_Å": {"Nb–Se": 2.57, "Ge–Se": 2.77}, "neighbours": {"Ge": "6 Se at 2.77 Å [GeSe₆ octahedron, angles 79 to 101°]", "Nb1": "6 Se at 2.62 Å, 6 Nb at 3.50 Å and 2 Ge at 3.51 Å [NbSe₆ trigonal prism]", "Nb2": "6 Se (2 at 2.57 and 4 at 2.63 Å) and 4 Nb (2 at 3.30 and 2 at 3.50 Å) [NbSe₆ trigonal prism]", "Se1": "3 Nb at 2.57 Å", "Se2": "3 Nb (1 at 2.62 and 2 at 2.63 Å) and 1 Ge at 2.77 Å"}, "lowest_mixture_of_other_formulas": [{"formula": "NbSe2", "space_group": "P6_3/mmc", "share_of_atoms": 0.923, "formation_energy_eV_per_atom": -1.006, "structure_is_from": "the Materials Project"}, {"formula": "Ge", "share_of_atoms": 0.077}], "energy_above_that_mixture_meV_per_atom": 15}, "notes_on_the_results": {"notes": ["Through its 6 Se, Ge shares faces with 2 Nb, and corners with 12 Nb. Through its 6 Se, Nb1 shares faces with 2 Ge, and edges with 6 Nb. Through its 6 Se, Nb2 shares edges with 6 Nb, and corners with 4 Ge.", "Learned potentials relaxed some other structures of this formula and put them higher, and DFT didn't calculate them, so one may still be lower. The nearest are in space groups C2/m and F-43m, and are estimated to lie about 25 and 55 meV per atom higher.", "The relaxed crystal is itself among the listed phases, one built by analogy with a form of TiNb₄S₈.", "No lower state came from starting with parallel or opposed spins."]}, "run_times": {"relaxation_and_ground_state": ["The learned potential PET-MAD, first guess at the structure, which DFT may not use (26 atoms): 21 s on 4 vCPUs (AMD EPYC).", "r²SCAN single point, 3 runs (26 atoms): from 24 s (75 k-points, light settings) to 53 s (32 k-points, spin-polarised) on 4 vCPUs (Intel Xeon), summing to 1.8 min.", "r²SCAN single point, 11 runs: from 7 s to 97 s (both of those: 26 atoms, 75 k-points, spin-polarised, light settings) on 16 vCPUs, summing to 8.7 min.", "r²SCAN relaxation (26 atoms, 81 k-points, 5 steps): 18 s on 16 vCPUs (AMD EPYC).", "r²SCAN single point with band energies (26 atoms, 108 k-points, bands at 60 k-points): 1.8 min on 16 vCPUs (Intel Xeon).", "Together these used 3.0 vCPU-hours."]}}